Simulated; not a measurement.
{"formula": "YNi3P2", "space_group": "C2/m", "property": "optical response and colour of a metal", "method": {"name": "r²SCAN", "program": "dft", "known_error": "In our tests on 21 metals, its reflectance near 633 nm missed the measured one by 4 percentage points in the median, but by 19 to 28 in copper, TiN and AuAl₂, and in an earlier test by 38 in VN."}, "notes": ["The spectrum is that of independent particles, without local fields or spin–orbit coupling. The free electrons' damping isn't calculated, but taken as 0.1 eV. The transitions between bands are smeared by 0.1 eV, and their lifetimes, which would smooth peaks and dips, are left out.", "A reflectance is a flat surface's at normal incidence, and the colour is that of its mirror reflection in daylight. They and ε are means over polarisations. The film is free-standing and has that mean ε, and the sunlight is AM1.5G. The sphere is far smaller than the wavelength, and a value for a range is a mean over photon energy.", "The lowest plasmon is taken as the first energy at which ε₁ rises through zero with an ε₂ under 2, or under 5 if that zero is sharp. The strongest peak of energy loss can lie far higher. Over 8 eV ε₁ often grazes zero, so the plasmon can be many eV wide, and another zero could have counted. Its energy hasn't been tested against measurement."], "structure": {"cell": {"a": 14.054, "b": 3.72, "c": 6.803, "beta": 114.71}, "sites": [["Y", "4i", 0.1543, 0, 0.0684], ["Ni", "4i", 0.0427, 0, 0.3662], ["Ni", "4i", 0.3169, 0, 0.5655], ["Ni", "4i", 0.4028, 0, 0.3171], ["P", "4i", 0.1877, 0, 0.6744], ["P", "4i", 0.4808, 0, 0.8208]], "relaxed_in": "r²SCAN", "starting_structure": "a calculated one from the Alexandria database"}, "values": {"unscreened_plasma_energy_of_free_electrons_eV": 3.24, "least_unscreened_plasma_energy_over_polarisations_eV": 2.81, "polarisation_of_plasmon_and_onset": "in the direction in which the crystal conducts best", "lowest_plasmon_eV": 18.66, "interband_onset_eV": null, "reflectance_percent": {"450 nm": 41, "550 nm": 44, "633 nm": 46, "650 nm": 46}, "permittivity_at_633_nm": {"ε1": 1.1, "ε2": 13}, "interband_ε2": {"0.5 eV": 65, "0.75 eV": 46, "1 eV": 31, "1.25 eV": 20, "1.5 eV": 14, "2 eV": 13, "3 eV": 11, "5 eV": 8.1}, "colour_CIELAB": {"L*": 72, "a*": 1, "b*": 3, "C*": 3}, "sunlight_absorbed_by_an_opaque_piece_percent": 46, "daylight_through_a_10_nm_film_percent": 34, "width_of_hyperbolic_range_eV": 0.0, "absorption_of_a_small_sphere_in_water_um2_per_um3": {"400 to 700 nm": 18, "700 to 1350 nm": 7.8}, "mean_interband_ε2_from_800_to_2500_nm": 33}, "ground_state": {"method": "r²SCAN", "program": "dft", "energy_above_hull_meV_per_atom": 57, "magnetic_order": "none"}, "notes_on_the_results": {"notes": ["The free electrons' plasma energy is 3.24 eV (3.6 along b, 3.2 at 9° from c and 2.8 nearly perpendicular to the bc plane). The plasmon is given for light polarised in the direction in which the crystal conducts best. That polarisation's ε₁ first rises through zero at 1.92 eV, but with an ε₂ of 12 that is too damped to count as a plasmon. The lowest zero that is sharp, or has little loss, is the plasmon at 18.66 eV.", "For light polarised in the direction in which the crystal conducts best, the ε₂ of the transitions between bands is already over 1 at 0.3 eV, the lowest energy that is looked at, so no onset is given. A clear window, in which it stays under 1 just above the plasmon, is looked for only where the plasmon lies under 5 eV.", "At 633 nm, by axis, ε is −0.93 + 14i at 13° from c, 0.67 + 12i along b and 3.4 + 14i at 38° from a. Depending on the polarisation, the reflectance runs from 44 to 49%, a contrast of 5 points.", "The absorption of a small sphere of it in water has no strong, clear peak between 0.5 and 5 eV, but rises to 48 μm² per μm³ by 5 eV. The sphere's plasmon needs ε₁ near −3.5 and a small ε₂.", "From 1.63 eV to 2.19 eV, ε₁ is negative for one polarisation and positive for another, and that is the widest of several such stretches. But to count as hyperbolic it has to be larger in size than ε₂ in both, and no such range is 0.05 eV wide. Within that stretch it comes nearest at 1.71 eV, where ε is −1.4 + 14i along b and 1.4 + 14i at 49° from c.", "The remaining notes are on the crystal's structure and ground state.", "Another structure of this formula, one from Alexandria in space group C2/m too but with its atoms arranged differently, lies 48 meV per atom below the crystal."]}, "run_times": {"this_property": ["r²SCAN single point with independent-particle optics (12 atoms, 384 k-points, 168 bands, k·p interpolation between the k-points): 2.2 min on 16 vCPUs (Intel Xeon)."]}}